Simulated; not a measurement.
{"formula": "TlAg2SbCl6", "space_group": "R-3", "property": "Bader charges", "method": {"name": "r²SCAN+rVV10, with Bader's analysis of the density", "program": "our DFT code", "known_error": "In our tests on over 100 crystals, our DFT code's and VASP's mean charges of an element differed by 0.01 e in the median, and by about 0.3 e at most, in perchlorates, where our DFT code's match a calculation with all the electrons."}, "notes": ["A Bader charge is not an oxidation state: in a salt it's usually smaller, and in an alloy it also counts how the atoms share the space.", "Our own script averages the atoms' charges, and gives any maximum of the density on a bond between two like atoms of a non-metal or metalloid to those atoms.", "The values leave out spin–orbit coupling.", "The remaining notes are on the crystal's structure and ground state.", "r²SCAN+rVV10 puts Cu's and Ag's filled d levels too high, so such a compound's gap is typically 1 to 2 eV too narrow, and can close.", "With spin–orbit coupling a gap in r²SCAN+rVV10 is usually too narrow, so it needn't be nearer the real one than the gap without."], "values": {"mean_charges_e": {"Tl": 0.77, "Ag": 0.62, "Sb": 1.69, "Cl": -0.62}, "mean_basin_volumes_Å3": {"Tl": 31.1, "Ag": 19.5, "Sb": 18.5, "Cl": 30.5}}, "structure": {"cell": {"a": 7.04, "c": 19.49}, "sites": [["Tl", "3a", 0, 0, 0], ["Ag", "6c", 0, 0, 0.3207], ["Sb", "3b", 0, 0, 0.5], ["Cl", "18f", 0.0134, 0.3868, 0.0846]], "relaxed_in": "r²SCAN+rVV10", "starting_structure": "a calculated one from the Alexandria database"}, "ground_state": {"method": "r²SCAN+rVV10", "program": "our DFT code", "energy_above_hull_meV_per_atom": 66, "magnetic_order": "none"}, "notes_on_the_results": {"notes": ["The basins leave out 3% of the cell, where the density is under 0.001 electrons per bohr³.", "The remaining notes are on the crystal's structure and ground state.", "The crystal's relaxation began in space group R3 with 10 atoms in the primitive cell, and ended within 0.03 Å of the higher symmetry of space group R-3."]}, "run_times": {"this_property": ["Our DFT code, r²SCAN+rVV10 single point with Bader charges (10 atoms, 162 k-points): 55 s on 4 vCPUs (Intel Xeon)."]}}